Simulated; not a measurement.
{"formula": "AlVO4", "space_group": "I-4", "property": "large polarons", "method": {"name": "r²SCAN, by Fröhlich's model and Feynman's solution of it, from the band masses, the Born charges and the vibrations at Γ", "program": "dft", "known_error": "In our tests on six simple semiconductors and halides, the electrons' coupling lay within 20% of the value that follows from measurements in five (listed by Devreese, arXiv:cond-mat/0004497) and was half of it in CuCl (whose measured phonon we took from memory), and holes, edges of d or f bands and compounds of Pb, Bi or Po weren't tested."}, "notes": ["Masses are in electron masses, at the polar phonons' energy from each band edge, and α is the Fröhlich coupling. The model leaves out short-range forces, which can trap a carrier whatever its α.", "Here k is in the reciprocal vectors of the cell that is given.", "The remaining notes are on the crystal's structure and ground state.", "In our tests on thirteen oxides of pentavalent V, the gap in r²SCAN was from 13% narrower than the measured one to 30% wider, and more often wider."], "caution": "The crystal's structure or ground state is in some doubt; see the notes after the results.", "values": {"electron_frohlich_coupling": null, "electron_polaron_binding_meV": null, "electron_polaron_mass_m_e": null, "hole_frohlich_coupling": null, "hole_polaron_binding_meV": null, "hole_polaron_mass_m_e": null, "mean_longitudinal_polar_phonon_meV": 87}, "structure": {"cell": {"a": 5.547, "c": 7.937}, "sites": [["Al", "2a", 0, 0, 0], ["V", "2c", 0, 0.5, 0.25], ["O", "8g", 0.0438, 0.2536, 0.1267]], "relaxed_in": "r²SCAN", "starting_structure": "a calculated one from the Open Quantum Materials Database"}, "ground_state": {"method": "r²SCAN", "program": "dft", "energy_above_hull_meV_per_atom": 40, "magnetic_order": "none"}, "notes_on_the_results": {"notes": ["ε∞ is 2.47 and ε₀ is 4.45, and 1/ε∞ − 1/ε₀, as a mean over directions, is 0.179. The longitudinal polar modes that screen most lie between 48 and 133 meV.", "Electrons, at the zone-boundary point k = (0, 0, 1): the conductivity mass is 4.1, and α uses ⟨√m⟩² = 4.2. Summed over the polar modes, α is 4.93, and with a mean phonon of 87 meV the length √(ħ/2mω) is 3.2 Å. The polaron is bound by 460 meV, and its mass is 16. So heavy a carrier, with so short a length, may really be a small polaron, which this model doesn't describe. None of these numbers for the electrons counts as a value, since in r²SCAN another valley at a point near k = (0.5, 0.39, 0), or a flat stretch of the band, lies within 0.05 eV of their edge, and the model leaves that out.", "Holes, at Γ: the conductivity mass is 2.7, and α uses ⟨√m⟩² = 3.7, over 2 bands. Summed over the polar modes, α is 4.66, and with a mean phonon of 87 meV the length √(ħ/2mω) is 3.4 Å. The polaron is bound by 433 meV, and its mass is 9.1. The bands' mixing, which is left out, would make the polaron heavier. By direction and band, the masses run from about 1.8 to 19 or more, so one mass stands for them only roughly. So heavy a carrier, with so short a length, may really be a small polaron, which this model doesn't describe. None of these numbers for the holes counts as a value, since in r²SCAN another valley at the zone-boundary point k = (0.5, 0, 0.5), or a flat stretch of the band, lies within 0.05 eV of their edge, and the model leaves that out.", "The remaining notes are on the crystal's structure and ground state.", "The crystal's relaxation moved far from the starting structure.", "The crystal lies 40 meV per atom above another structure of this formula, one from the Materials Project in space group P-1."]}, "run_times": {"this_property": ["r²SCAN DFPT Γ-point phonons, permittivity and Born charges with their ground state (6 atoms, 4×4×4 k-mesh, further k-points of its own for the field's response): 20 s on 4 vCPUs (AMD EPYC).", "r²SCAN single point with band energies, 8 runs (6 atoms, 4×4×4 k-mesh): from 6 s (bands at 5 k-points) to 10 s (bands at 7 k-points) on 4 vCPUs (Intel Xeon), summing to 62 s.", "Together these used 5.5 vCPU-minutes."]}}